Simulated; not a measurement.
{"formula": "Zr6CP2", "space_group": "C2/m", "property": "Bader charges", "method": {"name": "r²SCAN, with Bader's analysis of the density", "program": "our DFT code", "known_error": "In our tests on over 100 crystals, our DFT code's and VASP's mean charges of an element differed by 0.01 e in the median, and by about 0.3 e at most, in perchlorates, where our DFT code's match a calculation with all the electrons."}, "notes": ["Sites are numbered by element in the order of the structure's list, and are given only where an element's atoms differ by 0.05 e or more.", "A Bader charge is not an oxidation state: in a salt it's usually smaller, and in an alloy it also counts how the atoms share the space.", "Our own script averages the atoms' charges, and gives any maximum of the density on a bond between two like atoms of a non-metal or metalloid to those atoms.", "Electrons between the atoms, as in an electride, count as an atom's unless the density has a maximum there."], "values": {"mean_charges_e": {"Zr": 1.02, "C": -2.2, "P": -1.97}, "charges_of_unlike_sites_e": {"Zr1": 1.16, "Zr2": 0.54, "Zr3": 1.37}, "mean_basin_volumes_Å3": {"Zr": 17.3, "C": 14.6, "P": 22.7}}, "structure": {"cell": {"a": 10.864, "b": 3.532, "c": 8.535, "beta": 90.64}, "sites": [["Zr", "4i", 0.0643, 0, 0.2517], ["Zr", "4i", 0.3597, 0, 0.4502], ["Zr", "4i", 0.365, 0, 0.0513], ["C", "2a", 0, 0, 0], ["P", "4i", 0.2456, 0, 0.749]], "relaxed_in": "r²SCAN", "starting_structure": "a calculated one from the Alexandria database"}, "ground_state": {"method": "r²SCAN", "program": "our DFT code", "energy_above_hull_meV_per_atom": 30, "magnetic_order": "none"}, "run_times": {"this_property": ["Our DFT code, r²SCAN single point with Bader charges (9 atoms, 576 k-points): 11 s on 16 vCPUs (AMD EPYC)."]}}